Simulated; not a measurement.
{"formula": "B2CS", "space_group": "I-42d", "property": "refractive index and optical absorption", "method": {"name": "r²SCAN by independent particles, moved to HSE06's gap, without excitons, local fields, phonons or spin–orbit coupling", "program": "dft", "known_error": "In our tests on 54 crystals with direct gaps over 1.2 eV, it missed the refractive index measured below the gap by 3% on average, while Abbe numbers were about a quarter too high, and absorption near the edge was often only half the measured."}, "notes": ["The onsets share the error of HSE06's gap. In our tests on 150 semiconductors to which it gave 1 to 4 eV, HSE06 missed the measured gap by 0.3 eV on average, and was up to about 1 eV too narrow in ionic ones.", "The remaining notes are on the crystal's structure and ground state.", "The gap in r²SCAN is typically 20 to 30% too narrow, by our tests."], "values": {"refractive_index_at_long_wavelengths": 2.66, "electronic_permittivity": 7.08, "refractive_index_at_589_nm": 2.74, "refractive_index_at_589_nm_by_polarisation": {"across c": 2.79, "along c": 2.66}, "birefringence_at_long_wavelengths": 0.116, "birefringence_at_589_nm": 0.132, "abbe_number": null, "onset_of_direct_absorption_at_1_per_μm_eV": 4.42, "onset_above_band_gap_eV": 2.21, "onset_of_direct_absorption_at_10_per_μm_eV": 4.87, "direct_absorption_at_589_nm_per_μm": 0, "efficiency_of_an_ideal_solar_cell_0.5_μm_thick_by_direct_absorption_percent": 0.4}, "structure": {"cell": {"a": 4.149, "c": 8.201}, "sites": [["B", "8d", 0.1853, 0.25, 0.125], ["C", "4a", 0, 0, 0], ["S", "4b", 0, 0, 0.5]], "relaxed_in": "r²SCAN", "starting_structure": "a calculated one from the Alexandria database"}, "ground_state": {"method": "r²SCAN", "program": "dft", "energy_above_hull_meV_per_atom": 75, "magnetic_order": "none"}, "notes_on_the_results": {"notes": ["Every transition is moved up by 0.58 eV, which makes the least direct gap 2.22 eV, as in HSE06. That is also its band gap.", "The transition across r²SCAN's least direct gap, at Γ, is weak: its Kane energy 2|p|²/m is 0.01 eV, as a mean over polarisations (0.02 across c and 0.00 along c). That is summed over the 2 transitions within about 0.03 eV of the lowest. The first transition at that point whose mean Kane energy is 1 eV or more lies 2.56 eV higher.", "Direct absorption that is under 1 per μm, but can still matter in a thick piece, begins at the least direct gap of 2.22 eV.", "Some polarisation reaches 1 per μm at 4.41 eV, and at 4.54 eV all of them do, a spread of 0.13 eV. By axis, it is first reached at 4.41 eV across c and 4.54 eV along c.", "Up to 9 eV, the mean ε₂, smoothed, has a peak of 20 at 8.2 eV.", "The mean index rises by 0.0604 from 656 to 486 nm, for an Abbe number of 28.9, which doesn't count, since the crystal absorbs at or near those wavelengths.", "Sunlight (AM1.5G) offers 10.3 mA/cm² above the band gap of 2.22 eV, of which a film 500 nm thick on a mirror, with no reflection at its front, absorbs 0.3. With only the radiative loss of a perfect absorber with that gap, a film's efficiency would be 0.4%."]}, "run_times": {"this_property": ["HSE06 single point with band energies (8 atoms, 147 k-points, bands at 1 k-point): 6 s on 16 vCPUs (AMD EPYC).", "r²SCAN single point with independent-particle optics, 2 runs (8 atoms, 245 k-points): 6 s (1 k-point for the optics, 11 empty bands) and 17 s (19 empty bands) on 4 vCPUs (AMD EPYC).", "Together these used 3.1 vCPU-minutes."]}}